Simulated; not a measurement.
{"material": "amorphous SiO₂/largely crystalline HfO₂ with an oxide layer of 75% Ba and 25% V", "family": "dipole layers between amorphous silica and largely crystalline hafnia", "design": {"dopant": "V", "codopant": "Ba", "share": 75}, "added_cations_1e14_per_cm2": {"Ba": 5.44, "V": 1.81}, "method": "Learned potentials made this structure. NEP89 quenched the two films, and PET-MAD relaxed them, and then, with every mass set to 25 u, melted the middle of the stack at 5000 K, held it at 3200 K for 4.5 ps, cooled it to 1400 K in 9 ps and then to 100 K, and relaxed it. r²SCAN at 500 eV (PAW, Γ point, dipole correction) then relaxed it for up to 12 steps, towards 0.12 eV/Å. Atoms tagged 0 stayed where the potentials put them, and those tagged 2 moved as one body. The undoped stacks' and crystalline oxides' values were calculated beforehand in the DFT code, with the same PAW files. A threshold shift is the vacuum step of a blank, which is the same stack with a layer of HfO₂, less this stack's.", "check_against_measurements": "This method missed its check: for six elements, differences between mean shifts were 0.32 V off, where 0.25 was allowed and predicting no change gives 0.44. That supports a large change's direction, and not its size. The other quantities are unchecked. No measured shift was compared for Ba. No measured shift was compared for V.", "limits": "There is no silicon channel, gate metal or fixed charge, and the layer was put at the interface by hand. The potentials have no explicit long-range electrostatics. PET-MAD's energies favour large dipoles more than r²SCAN's do, so it probably exaggerates differences between layers. The slab's free faces can set its gap. The melt's height is fixed by an assumed volume for each oxide, which the added thickness mostly repeats.", "note": "This is one small glass. Its step scatters from glass to glass by 0.6 to 1.2 V, depending on the layer, so only the mean of many is a prediction. A state's shares are as the DFT code divides it among the atoms, and another division would give other shares.", "zero_of_the_shifts": "The blank only adds HfO₂ to HfO₂, which should shift nothing, yet its vacuum step lies 0.26 ± 0.05 V from that of the stack with no layer, for an unknown cause. So the zero of these shifts is unsure by about that much, and those from the blank were mostly more negative than the measured ones.", "threshold_shift_of_all_cells_V": {"mean": -1.229, "standard_error": 0.091, "cells": 128, "mean_from_the_stack_with_no_layer": -0.965}, "r2SCAN": {"vacuum_step_hafnia_less_silica_eV": -0.006, "slab_gap_eV": 3.033, "highest_filled_state_shares": {"O": 0.95, "Si": 0.0, "Hf": 0.05, "V": 0.0, "Ba": 0.0}, "lowest_empty_state_shares": {"O": 0.27, "Si": 0.02, "Hf": 0.01, "V": 0.7, "Ba": 0.0}, "threshold_shift_V": -1.333, "largest_force_left_eV_per_angstrom": 0.849, "dopants": {"Ba": {"effective_coordination_number": 5.72, "oxygen_bond_angstrom": 2.7, "share_of_its_oxygens_on_Si": 0.38, "share_of_its_oxygens_on_Hf": 0.59}, "V": {"effective_coordination_number": 3.69, "oxygen_bond_angstrom": 1.695, "share_of_its_oxygens_on_Si": 0.38, "share_of_its_oxygens_on_Hf": 0.25}}, "Si_O_Si_bridges": 41, "oxygens_on_one_Si": 14, "O_O_bonds": 0}, "structure_from_the_learned_potentials": {"cell_angstrom": [10.5, 10.5, 30.0], "elements": "O Si O O O O Si O O O Si O O O Si O O Si O Si O Si O O O Si O Si Si O Si Si O O O O Si O O O O O Si O O O O O Si Si Si Si O O O O O O O O Si O O Si Si Si O O Si O Si O Hf O O O Hf Hf Hf O O O Hf Hf O O O Hf Hf O O Hf O O O O Hf O O Hf Hf Hf O O O O O O Hf O Hf O O O O O Hf O Hf Hf O Hf O Hf O O O O O O Hf O Hf O O O O O Hf Hf O O O O V O Ba Ba V O O O O Ba Ba Ba Ba O O O O O O", "tags": "1010111101100101101110101000101111011100001000010010101001000001011011002222222111221221121211111221122211222111212121212121212122112212121112111111111111111111111", "positions_angstrom": [[6.288, 2.746, 10.879], [9.276, 6.598, 8.993], [1.29, 1.45, 13.429], [2.996, 5.014, 5.276], [8.806, 5.048, 12.897], [7.435, 9.45, 12.01], [9.746, 5.744, 11.803], [10.131, 10.204, 12.224], [1.563, 6.036, 7.007], [8.904, 6.304, 10.527], [0.863, 0.802, 12.058], [9.256, 2.443, 7.561], [2.486, 1.594, 9.001], [5.983, 1.58, 15.861], [8.118, 1.306, 7.45], [8.291, 1.216, 11.389], [4.208, 9.793, 16.085], [5.619, 5.34, 8.547], [2.008, 0.009, 11.12], [3.128, 0.545, 10.055], [0.208, 6.889, 12.427], [3.418, 9.474, 7.53], [6.093, 5.25, 12.74], [8.483, 7.932, 8.475], [4.116, 3.146, 12.488], [4.455, 5.193, 5.979], [5.246, 6.572, 5.617], [1.819, 4.564, 6.344], [5.1, 2.129, 11.835], [4.248, 5.209, 7.637], [9.817, 2.971, 17.941], [10.434, 3.301, 10.313], [1.228, 6.552, 15.102], [8.817, 3.262, 10.073], [0.328, 7.123, 8.94], [3.544, 5.888, 12.002], [8.54, 0.043, 12.441], [0.284, 4.583, 11.274], [0.644, 3.569, 8.848], [4.739, 2.2, 7.693], [10.146, 8.079, 6.566], [4.772, 8.794, 6.955], [6.507, 8.326, 12.704], [6.522, 4.073, 8.028], [7.016, 1.912, 6.416], [3.622, 9.763, 9.133], [6.17, 6.789, 8.075], [4.402, 1.025, 10.852], [5.922, 2.996, 6.937], [5.887, 7.631, 6.702], [7.634, 2.131, 10.26], [8.675, 8.676, 7.049], [8.805, 1.957, 18.726], [8.685, 10.321, 7.098], [0.468, 1.98, 10.998], [0.257, 4.085, 6.241], [2.465, 3.141, 6.865], [7.64, 7.284, 13.178], [2.119, 8.528, 7.384], [7.323, 1.287, 8.865], [10.026, 3.853, 7.694], [3.101, 0.407, 6.797], [5.366, 3.873, 5.677], [5.092, 5.945, 11.652], [0.922, 7.451, 7.446], [7.444, 5.712, 13.538], [5.511, 7.573, 11.638], [9.201, 5.213, 8.095], [5.149, 8.591, 15.486], [5.382, 5.39, 10.126], [3.167, 1.871, 7.545], [7.318, 8.254, 6.212], [9.813, 2.162, 23.194], [8.458, 9.166, 24.655], [3.207, 5.662, 24.664], [8.457, 5.661, 24.656], [9.826, 5.661, 23.187], [7.156, 3.909, 24.293], [9.825, 9.163, 23.186], [3.793, 7.145, 18.451], [4.435, 3.432, 18.305], [7.188, 1.712, 20.611], [1.911, 7.411, 24.294], [7.162, 7.412, 24.286], [1.272, 5.56, 17.802], [8.399, 0.426, 22.704], [6.008, 2.164, 24.722], [8.897, 0.423, 20.219], [8.462, 7.409, 20.573], [3.149, 3.904, 22.713], [1.436, 8.515, 17.286], [1.903, 0.414, 24.301], [9.817, 7.062, 19.047], [4.536, 9.197, 20.989], [4.458, 5.822, 21.05], [5.77, 1.166, 13.015], [7.14, 8.995, 18.187], [0.755, 2.162, 24.724], [5.678, 3.909, 22.909], [2.669, 6.896, 16.768], [0.702, 5.565, 19.718], [4.573, 5.662, 23.192], [0.43, 3.909, 22.911], [6.018, 5.667, 24.714], [4.597, 2.194, 21.061], [9.768, 2.118, 21.139], [3.162, 7.414, 22.71], [5.677, 0.416, 22.91], [4.561, 2.163, 23.201], [9.526, 5.65, 21.1], [5.519, 0.436, 20.273], [2.377, 4.302, 19.781], [6.019, 9.16, 24.716], [3.094, 4.904, 16.183], [5.688, 7.414, 22.898], [9.034, 9.503, 18.253], [7.156, 0.415, 24.293], [6.604, 4.372, 19.986], [4.573, 9.164, 23.194], [4.441, 0.907, 17.182], [3.199, 2.165, 24.682], [3.642, 7.497, 20.372], [8.4, 3.903, 22.705], [8.26, 3.447, 20.484], [0.766, 5.665, 24.718], [0.415, 0.142, 19.539], [3.207, 9.165, 24.666], [2.99, 2.077, 16.469], [0.429, 0.416, 22.91], [3.148, 0.426, 22.715], [2.501, 3.708, 17.656], [7.23, 9.609, 20.297], [1.904, 3.909, 24.3], [8.45, 2.164, 24.673], [6.122, 0.23, 18.303], [0.44, 7.413, 22.901], [7.21, 3.075, 14.101], [8.413, 7.414, 22.7], [4.68, 4.001, 20.194], [0.427, 8.791, 18.959], [9.658, 9.004, 20.995], [0.765, 9.159, 24.717], [6.499, 8.479, 16.384], [7.096, 7.269, 19.168], [0.617, 7.762, 14.032], [7.393, 5.605, 15.106], [0.713, 0.447, 15.713], [5.596, 4.283, 16.025], [6.826, 1.547, 14.342], [9.66, 4.24, 19.049], [9.458, 3.439, 16.478], [5.614, 8.885, 13.935], [9.941, 8.537, 14.883], [9.377, 6.084, 16.545], [2.212, 4.11, 13.574], [2.386, 7.849, 11.114], [1.917, 1.705, 20.644], [3.81, 0.63, 19.057], [1.828, 8.813, 13.645], [8.304, 0.521, 13.994], [0.879, 2.514, 18.03], [4.25, 7.253, 15.565], [1.634, 7.422, 20.144]]}, "structure_after_r2SCAN": {"cell_angstrom": [10.5, 10.5, 30.0], "elements": "O Si O O O O Si O O O Si O O O Si O O Si O Si O Si O O O Si O Si Si O Si Si O O O O Si O O O O O Si O O O O O Si Si Si Si O O O O O O O O Si O O Si Si Si O O Si O Si O Hf O O O Hf Hf Hf O O O Hf Hf O O O Hf Hf O O Hf O O O O Hf O O Hf Hf Hf O O O O O O Hf O Hf O O O O O Hf O Hf Hf O Hf O Hf O O O O O O Hf O Hf O O O O O Hf Hf O O O O V O Ba Ba V O O O O Ba Ba Ba Ba O O O O O O", "tags": "1010111101100101101110101000101111011100001000010010101001000001011011002222222111221221121211111221122211222111212121212121212122112212121112111111111111111111111", "positions_angstrom": [[6.362, 2.738, 10.871], [9.276, 6.598, 8.993], [1.386, 1.352, 13.454], [2.996, 5.014, 5.276], [8.814, 5.005, 12.916], [7.503, 9.344, 12.0], [9.739, 5.686, 11.798], [10.171, 10.174, 12.235], [1.563, 6.036, 7.007], [8.904, 6.272, 10.522], [0.902, 0.773, 12.074], [9.256, 2.443, 7.561], [2.486, 1.594, 9.001], [6.097, 1.413, 15.932], [8.118, 1.306, 7.45], [8.316, 1.119, 11.336], [4.247, 9.588, 16.012], [5.619, 5.34, 8.547], [2.067, 0.011, 11.137], [3.164, 0.548, 10.052], [0.233, 6.845, 12.357], [3.418, 9.474, 7.53], [6.101, 5.151, 12.714], [8.483, 7.932, 8.475], [3.992, 3.152, 12.015], [4.455, 5.193, 5.979], [5.246, 6.572, 5.617], [1.819, 4.564, 6.344], [5.117, 2.096, 11.715], [4.248, 5.209, 7.637], [9.678, 2.567, 17.779], [10.466, 3.266, 10.321], [1.39, 6.186, 14.96], [8.854, 3.222, 10.073], [0.328, 7.123, 8.94], [3.561, 5.888, 12.018], [8.566, -0.02, 12.425], [0.291, 4.544, 11.278], [0.644, 3.569, 8.848], [4.739, 2.2, 7.693], [10.146, 8.079, 6.566], [4.772, 8.794, 6.955], [6.543, 8.233, 12.672], [6.522, 4.073, 8.028], [7.016, 1.912, 6.416], [3.622, 9.763, 9.133], [6.17, 6.789, 8.075], [4.55, 0.905, 10.736], [5.922, 2.996, 6.937], [5.887, 7.631, 6.702], [7.683, 2.094, 10.258], [8.675, 8.676, 7.049], [8.845, 1.412, 18.596], [8.685, 10.321, 7.098], [0.492, 1.951, 11.02], [0.257, 4.085, 6.241], [2.465, 3.141, 6.865], [7.618, 7.174, 13.221], [2.119, 8.528, 7.384], [7.323, 1.287, 8.865], [10.026, 3.853, 7.694], [3.101, 0.407, 6.797], [5.366, 3.873, 5.677], [5.107, 5.878, 11.652], [0.922, 7.451, 7.446], [7.409, 5.597, 13.586], [5.575, 7.49, 11.58], [9.201, 5.213, 8.095], [5.124, 8.372, 15.377], [5.362, 5.344, 10.111], [3.167, 1.871, 7.545], [7.318, 8.254, 6.212], [9.912, 1.518, 23.085], [8.557, 8.522, 24.545], [3.307, 5.018, 24.555], [8.557, 5.018, 24.546], [9.925, 5.017, 23.078], [7.256, 3.265, 24.184], [9.925, 8.519, 23.076], [3.969, 6.557, 18.37], [4.484, 2.733, 18.253], [7.297, 1.057, 20.544], [2.01, 6.768, 24.185], [7.262, 6.768, 24.176], [1.335, 5.026, 17.666], [8.499, -0.218, 22.595], [6.107, 1.52, 24.613], [8.987, -0.181, 20.06], [8.545, 6.849, 20.428], [3.249, 3.26, 22.604], [1.552, 7.945, 17.23], [2.002, -0.23, 24.192], [9.936, 6.492, 18.94], [4.65, 8.537, 20.894], [4.554, 5.175, 20.943], [5.665, 1.261, 13.046], [7.217, 8.441, 18.05], [0.855, 1.518, 24.614], [5.778, 3.266, 22.8], [2.843, 6.396, 16.695], [0.766, 4.998, 19.594], [4.673, 5.018, 23.082], [0.529, 3.266, 22.802], [6.117, 5.023, 24.605], [4.697, 1.546, 20.979], [9.852, 1.476, 21.023], [3.261, 6.77, 22.6], [5.777, -0.228, 22.8], [4.661, 1.52, 23.091], [9.621, 5.103, 21.0], [5.618, -0.215, 20.218], [2.43, 3.672, 19.629], [6.118, 8.517, 24.606], [3.375, 4.45, 16.203], [5.788, 6.77, 22.788], [9.12, 8.889, 18.148], [7.256, -0.229, 24.184], [6.648, 3.662, 19.802], [4.672, 8.52, 23.084], [4.614, 0.607, 17.221], [3.298, 1.521, 24.573], [3.739, 6.864, 20.295], [8.5, 3.259, 22.596], [8.338, 2.804, 20.426], [0.866, 5.022, 24.609], [0.506, -0.385, 19.343], [3.306, 8.521, 24.556], [3.05, 1.571, 16.429], [0.529, -0.228, 22.801], [3.248, -0.218, 22.606], [2.559, 3.211, 17.504], [7.336, 8.904, 20.186], [2.004, 3.265, 24.191], [8.549, 1.52, 24.564], [6.27, -0.279, 18.27], [0.54, 6.769, 22.792], [7.231, 3.033, 14.188], [8.512, 6.77, 22.591], [4.719, 3.336, 20.133], [0.546, 8.223, 18.886], [9.787, 8.415, 20.863], [0.865, 8.516, 24.608], [6.466, 8.143, 16.264], [7.268, 6.623, 18.893], [0.787, 7.486, 13.983], [7.381, 5.482, 15.151], [1.148, -0.042, 15.658], [6.269, 4.06, 16.755], [6.805, 1.513, 14.354], [9.806, 3.604, 19.093], [8.88, 3.342, 16.654], [5.596, 8.792, 13.861], [10.104, 8.195, 14.868], [9.566, 5.887, 16.372], [2.405, 3.919, 13.606], [2.467, 7.826, 11.073], [2.0, 1.075, 20.581], [3.923, 0.01, 19.02], [1.96, 8.599, 13.64], [8.252, 0.479, 13.944], [0.715, 2.187, 17.39], [4.186, 7.06, 15.406], [1.753, 6.841, 20.044]]}, "run_times": ["melt and quench of 2 cells with the learned potential PET-MAD, 64 runs (163 atoms): 2,195 to 5,053 s each on 4 vCPUs (AMD EPYC, Intel Xeon).", "r²SCAN relaxation, 128 runs (163 atoms): 127 to 901 s each on 16 vCPUs (AMD EPYC, Intel Xeon).", "HSE06 single point, 4 runs (163 atoms): 440 to 866 s each on 16 vCPUs (AMD EPYC, Intel Xeon)."]}